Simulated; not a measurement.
{"what": "The passage of one He atom from the gas through graphene with a trivacancy.", "series": ["Gases through graphene with a trivacancy (the gas changes)", "He through openings in graphene (the opening changes)"], "method": "Plane-wave PAW DFT in VASP 6.6.1, with Gaussian smearing of 0.05 eV, and a correction of the energy for the cell's dipole. Structures, and every value that names no other method, are from r²SCAN+rVV10 on a shifted 2×2 k-mesh, at its own lattice constant. Structures, paths and vibrations are on quicker settings (450 eV, coarser grids and softer datasets), and the values under energies are single points at 500 eV. At each minimum and top the next lower total moment was tried too. So was the next higher, if the free guest and the empty sheet have that much, if moments were opposed, or if the gap for turning a spin was under 1.2 eV. Where a low-lying state had two or more unpaired electrons on separate atoms, one start with those opposed was tried as well. The values of HSE06+D3(BJ), rev-vdW-DF2, RPBE+D3(0) are single points at those structures, from r²SCAN+rVV10's lowest spin state and any of another total within 0.4 eV, and not their own minima or saddles. HSE06's coarse exchange grid moves a helium atom's energy with its place, so each of its values counts from the lone atom at that same place. D3 is added by the library dftd3, with no three-body term. Each value under energies includes the change that r²SCAN+rVV10 gave on a shifted 4×4 k-mesh. The periodic cell is neutral, with one guest, and the sheet free-standing, with no substrate or field. Spin is collinear, with no spin–orbit coupling. Energies are static, with no zero-point or thermal terms, except where they say so.", "search": "The learned potential PET-MAD-S 1.6 proposed the structures. It relaxed the gas from 36 random places and turns within the sheet, each at a fixed height and within 2.5 Å of the defect's middle, and from ten above it. From 1 of the lowest of those in which the gas and the sheet stayed whole, it pulled the gas out to both sides, which gave 1 whole way through. r²SCAN+rVV10 followed the lowest from end to end, by our own optimiser: each image was relaxed across the path, with a spring to its proposed place, and the saddles of any highest humps were then converged with no spring. A saddle's order was tested only in the gas's own vibrations. Minima were relaxed in r²SCAN+rVV10 with every atom free and the cell fixed. No way was tried on which the gas comes out in pieces or changes atoms with the sheet, and reactions weren't searched for, so a lower route or minimum may exist.", "lab_check": "This kind missed four of its five marks against measurements, in r²SCAN+rVV10, one of them only for want of two rates. The barriers out of bilayer silica's cage for Ar, Kr and Xe are 1% under, 11% over and 22% over those that we infer from release temperatures on Ru (Zhong et al., Adv. Funct. Mater. 29, 1806583), so their rise from Ar to Xe is 57% too steep. Ten wells on graphene are 19% deeper in all than values scaled from graphite's, and neon's twice as deep. Three wells' heights are within 4%. Of twelve measured limits on rates through perfect sheets, ten are met, and for two we have no rate. We found no measured barrier for a known vacancy, boundary or hole, so those are unchecked.", "known_errors": "The search can miss a lower path or minimum. Eight random cases were searched again, harder and from another seed: seven gave the same within 2 meV, and one a top 16% higher. In cells 1.8 times as large, three cases on graphene and h-BN had tops and wells within 7%. The other functionals are at the main one's lattice constant, so part of their spread is strain. In graphene and h-BN, RPBE gains about 0.8 eV for each Å by which the sheet's bonds lengthen in all, which can be most of a low barrier, and rev-vdW-DF2 a third of that. On the chalcogenides that turns the relaxations' noise into up to 0.01 eV, or all of helium's well. ", "definitions": "Energies count from the free, relaxed gas and the empty sheet, unless they say otherwise. The path runs from above the sheet to below it. A height is that of the gas's centre of mass over the sheet's middle plane, as that lies about the opening. A well is a minimum in which the gas is whole, and none of its atoms lies within 1.2 times their covalent radii's sum of one of the sheet's. A minimum that fails that test counts as bonded, but for a noble gas's. The energy that is simply called the well's is that of the lowest before the path's first hump, or where the faces are alike, of any deeper one after its last, whose mirror image would come first. One within the opening is any between the first and last humps, and can lie outside the sheet. The contacts are the shortest, and the tightest for the atoms' covalent radii, and needn't be whole shells. An element's widening is the mean move, away from the gas and within the sheet's plane, of its atom that is nearest to the gas and any up to 0.3 Å further.", "empty_sheet": {"cell": "C69", "lattice_constant_A": 2.456, "faces_are_alike": true, "widest_straight_channel_radius_to_the_nuclei_A": 1.9, "buckling_A": 0.0, "cell_moment_muB": {"r²SCAN+rVV10": 1.0, "HSE06+D3(BJ)": 1.0, "rev-vdW-DF2": 1.0, "RPBE+D3(0)": 1.0}, "about": "It was relaxed from the lowest form that an earlier search, in our DFT code, had found from starts near the plain cut. One whose atoms have hopped to other sites could be lower.", "largest_move_as_the_opening_relaxed_A": 0.47}, "free_gas": {"moment_muB": 0}, "outcome": "In r²SCAN+rVV10 the cell's moment at the top isn't that of the empty sheet and the free gas, so the top and any rate assume that the spin changes freely on the way.", "energies": {"top_over_the_free_gas_eV": {"r²SCAN+rVV10": 1.36, "HSE06+D3(BJ)": 1.34, "rev-vdW-DF2": 1.48, "RPBE+D3(0)": 1.64}, "well_over_the_free_gas_eV": {"r²SCAN+rVV10": -0.016, "HSE06+D3(BJ)": -0.022, "rev-vdW-DF2": -0.021, "RPBE+D3(0)": -0.027}, "top_over_the_well_eV": {"r²SCAN+rVV10": 1.38, "HSE06+D3(BJ)": 1.36, "rev-vdW-DF2": 1.5, "RPBE+D3(0)": 1.66}}, "agreement": {"top_over_the_free_gas": "The 4 functionals span 0.30 eV (22% of r²SCAN+rVV10's value), and agree on the sign.", "well_over_the_free_gas": "The 4 functionals span 0.011 eV (69% of r²SCAN+rVV10's value), and agree on the sign."}, "the_gas's_vibrations_per_cm": {"about": "Harmonic, with the sheet held still, and negative where imaginary. Those under about 100 are within the noise.", "at_the_top": [573, 836], "along_the_path": -406}, "what_zero_point_energy_would_add_to_the_top_eV": 0.087, "rates": {"about": "Passages a second through one opening, from the gas at 1 bar, by harmonic transition-state theory with no tunnelling: the prefactor times exp(−top/kT). The prefactor has the ideal gas's free energy, and its vibrations and zero-point energy, free and at the top, with the sheet held still and soft or imaginary modes taken as at least 50 cm⁻¹. It counts one saddle, however many alike there are, and assumes that the opening is empty, so it's rough, by a factor of ten or more. A method whose rate would exceed that at which the gas arrives at the channel is left out.", "at_25_C": {"the_gas's_entropy_J_per_mol_K": 126, "log10_of_arrivals_per_s": 8.9, "log10_of_the_prefactor_per_s": 5.8, "log10_of_the_rate_per_s": {"r²SCAN+rVV10": -17.1, "HSE06+D3(BJ)": -16.8, "rev-vdW-DF2": -19.2, "RPBE+D3(0)": -21.9}, "spread_in_decades": 5.1}, "at_400_C": {"the_gas's_entropy_J_per_mol_K": 143, "log10_of_arrivals_per_s": 8.8, "log10_of_the_prefactor_per_s": 6.3, "log10_of_the_rate_per_s": {"r²SCAN+rVV10": -3.8, "HSE06+D3(BJ)": -3.7, "rev-vdW-DF2": -4.7, "RPBE+D3(0)": -5.9}, "spread_in_decades": 2.2}}, "well_before_the_top": {"height_A": 2.79, "from_the_axis_A": 0.12, "closest_contacts_A": ["He to C 3.24", "He to C 3.46", "He to C 3.55", "He to C 3.55", "He to C 3.59"], "bader_charge_e": -0.01, "largest_move_of_a_sheet_atom_A": 0.01, "cell_moment_muB": {"r²SCAN+rVV10": 1.0, "HSE06+D3(BJ)": 1.0, "rev-vdW-DF2": 1.0, "RPBE+D3(0)": 1.0}}, "top_of_the_path": {"height_A": 0.0, "from_the_axis_A": 0.2, "closest_contacts_A": ["He to C 1.90", "He to C 2.06", "He to C 2.06", "He to C 2.14"], "bader_charge_e": -0.03, "widening_A": {"C": 0.08}, "largest_move_of_a_sheet_atom_A": 0.11, "cell_moment_muB": {"r²SCAN+rVV10": 0.0, "HSE06+D3(BJ)": 0.0, "rev-vdW-DF2": 1.0, "RPBE+D3(0)": 1.0}, "largest_opposed_moments_in_the_atoms'_spheres_muB": {"r²SCAN+rVV10": [0.62, -0.13], "HSE06+D3(BJ)": [0.61, -0.14]}, "about_the_moments": "On the finer k-mesh r²SCAN+rVV10 gives the cell 0.43 μB, so these moments come partly from the coarser one.", "energy_of_deforming_the_sheet_alone_eV": 0.13}, "path": {"about": "In r²SCAN+rVV10 on the quicker settings and the coarser mesh, with the smearing's entropy. Here energies count from the first image, in which the gas is already near the sheet, at about -0.01 eV from the free gas. The images include the saddles that were climbed. The others are only roughly relaxed, on springs, and can lie a few per cent over those. Of two humps that mirror each other only one was climbed.", "images_height_A": [3.0, 2.49, 1.99, 1.48, 0.97, 0.43, 0.0, -0.42, -0.95, -1.46, -1.97, -2.48, -3.0], "images_eV": [0.0, 0.0, 0.05, 0.21, 0.6, 1.16, 1.39, 1.2, 0.62, 0.23, 0.05, 0.0, 0.0], "images_cell_moment_muB": [1.0, 1.0, 1.0, 1.0, 1.0, 1.0, 0.0, 1.0, 1.0, 1.0, 1.0, 1.0, 1.0], "saddles": [{"height_A": 0.0, "eV": 1.39}]}, "structures": {"about": "Cartesian positions in Å, from r²SCAN+rVV10, of the guest and then of 24 of the sheet's atoms about its way.", "cell": [[14.737, 0.0, 0.0], [-7.368, 12.762, 0.0], [0.0, 0.0, 14.0]], "empty": ["C -1.23 2.19 0.00", "C 0.00 1.60 0.00", "C -1.24 3.63 0.00", "C 2.44 -4.03 0.00", "C 1.39 -1.62 0.00", "C 2.46 -2.60 0.00", "C 2.37 -0.11 0.00", "C 3.69 -0.62 0.00", "C 1.23 2.19 0.00", "C 2.40 1.37 0.00", "C 0.00 4.33 0.00", "C 1.24 3.63 0.00", "C 3.74 -2.02 0.00", "C 3.64 2.16 0.00", "C -3.69 -0.61 0.00", "C -2.44 -4.03 0.00", "C -3.74 -2.02 0.00", "C -2.46 -2.60 0.00", "C -2.38 -0.10 0.00", "C -3.65 2.17 0.00", "C -2.40 1.37 0.00", "C 0.00 -3.87 0.00", "C -1.39 -1.64 0.00", "C 0.00 -2.22 0.00"], "well_before_the_top": ["He 0.11 -0.04 2.79", "C -1.23 2.19 0.00", "C 0.00 1.60 -0.01", "C -1.24 3.63 0.00", "C 2.44 -4.03 0.00", "C 1.39 -1.62 0.00", "C 2.46 -2.60 0.00", "C 2.37 -0.11 0.00", "C 3.69 -0.62 0.00", "C 1.23 2.19 0.00", "C 2.40 1.37 0.00", "C 0.00 4.33 0.00", "C 1.24 3.63 0.00", "C 3.74 -2.02 0.00", "C 3.64 2.16 0.00", "C -3.69 -0.61 0.00", "C -2.44 -4.03 0.00", "C -3.74 -2.02 0.00", "C -2.46 -2.60 0.00", "C -2.38 -0.10 0.00", "C -3.65 2.17 0.00", "C -2.40 1.37 0.00", "C 0.00 -3.87 0.00", "C -1.39 -1.64 0.00", "C 0.00 -2.22 0.00"], "top_of_the_path": ["He 0.00 -0.20 0.00", "C -1.24 2.24 0.00", "C 0.00 1.70 -0.01", "C -1.24 3.67 0.00", "C 2.45 -4.06 0.00", "C 1.38 -1.73 0.00", "C 2.47 -2.63 0.00", "C 2.40 -0.07 0.00", "C 3.69 -0.61 0.00", "C 1.24 2.23 0.00", "C 2.40 1.39 0.00", "C 0.00 4.36 0.00", "C 1.24 3.67 0.00", "C 3.74 -2.02 0.00", "C 3.65 2.18 0.00", "C -3.69 -0.61 0.00", "C -2.45 -4.06 0.00", "C -3.74 -2.02 0.00", "C -2.47 -2.63 0.00", "C -2.40 -0.07 0.00", "C -3.65 2.18 0.00", "C -2.40 1.39 0.00", "C 0.00 -3.91 0.00", "C -1.38 -1.73 0.00", "C 0.00 -2.34 0.00"]}, "run_times": ["r²SCAN+rVV10 relaxations of the perfect sheet's unit in VASP, at eight lattice constants (2 atoms): 292 s on 8 vCPUs (AMD EPYC).", "r²SCAN+rVV10 relaxation in VASP, with any trials of other spin states, 4 runs (69 to 70 atoms): 5,136 to 7,575 s each on 16 vCPUs (AMD EPYC).", "a search for resting places and paths, by the learned potential PET-MAD-S 1.6 (70 atoms): 236 s on 8 vCPUs (AMD EPYC).", "r²SCAN+rVV10 relaxation of one image across its path, in VASP, 13 runs (70 atoms): 700 to 4,414 s each on 16 vCPUs (AMD EPYC, Intel Xeon).", "r²SCAN+rVV10 search for a saddle in VASP, with the guest's vibrations and any trials of other spin states there (70 atoms): 9,724 s on 16 vCPUs (Intel Xeon).", "single points in VASP, with any trials of other spin states, by r²SCAN+rVV10, rev-vdW-DF2, RPBE+D3(0), 3 runs (69 to 70 atoms): 7,873 to 11,595 s each on 16 vCPUs (AMD EPYC).", "single points in VASP, with any trials of other spin states, by r²SCAN+rVV10, HSE06+D3(BJ), 3 runs (69 to 70 atoms): 5,902 to 7,857 s each on 32 vCPUs (AMD EPYC, Intel Xeon).", "single points in VASP, with any trials of other spin states, by r²SCAN+rVV10, HSE06+D3(BJ), 3 runs (1 atoms): 83 to 85 s each on 8 vCPUs (AMD EPYC, Intel Xeon).", "single points in VASP, with any trials of other spin states, by r²SCAN+rVV10 (69 atoms): 2,251 s on 16 vCPUs (AMD EPYC).", "single points in VASP, with any trials of other spin states, by r²SCAN+rVV10, rev-vdW-DF2, RPBE+D3(0) (1 atoms): 152 s on 8 vCPUs (AMD EPYC).", "single points in VASP, with any trials of other spin states, by r²SCAN+rVV10 (1 atoms): 49 s on 8 vCPUs (AMD EPYC)."]}